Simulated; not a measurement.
{"formula": "CsMnBr3", "space_group": "P6_3/mmc", "property": "relaxed structure and ground state", "method": {"name": "r²SCAN+rVV10", "program": "dft", "in_general": "The crystal is relaxed with density functional theory in a plane-wave PAW code, using r²SCAN+rVV10, with spin. That is r²SCAN, a meta-GGA functional, with the nonlocal rVV10 term for dispersion forces. DFT starts from a learned potential's guess (PET-MAD or PET-OMat) where that lies near the starting structure, and from the starting structure too where the guess goes far. A few collinear magnetic orders are tried wherever a moment survives, and the relaxation keeps the starting symmetry unless such an order lowers it. All this is at 0 K, for perfectly ordered crystals, without zero-point energy, spin–orbit coupling or a Hubbard U."}, "values": {"volume_Å3_per_atom": 31.57, "density_g_per_cm3": 4.5, "formation_energy_eV_per_atom": -1.624, "cohesive_energy_eV_per_atom": 3.36, "band_gap_eV": 3.23, "least_direct_gap_eV": 3.23, "magnetic_order": "antiferromagnetic", "net_spin_moment_μB_per_formula_unit": 0.0, "largest_atomic_spin_moment_μB": 4.46}, "structure": {"cell": {"a": 7.555, "c": 6.385}, "sites": [["Cs", "2c", "1/3", "2/3", 0.25], ["Mn", "2a", 0, 0, 0], ["Br", "6h", 0.8362, 0.6724, 0.25]], "relaxed_in": "r²SCAN+rVV10", "starting_structure": "a measured one from the Crystallography Open Database", "before_relaxation": {"space_group": "P6_3/mmc", "cell": {"a": 7.618, "c": 6.519}, "sites": [["Cs", "2c", "1/3", "2/3", 0.25], ["Mn", "2a", 0, 0, 0], ["Br", "6h", 0.847, 0.694, 0.25]]}}, "measured": ["Measured at an unlisted temperature: a = 7.618 Å and c = 6.519 Å (Seifert and Dau, Zeitschrift für anorganische und allgemeine Chemie 391, 302, 1972; COD 1532232). The relaxed volume is 3.7% smaller. In the measured cell, the relaxed fractional coordinates put every atom within 0.15 Å of its measured place."], "notes_on_the_results": {"notes": ["Relaxed CsMnBr₃: space group P6_3/mmc, 10 atoms in the primitive cell, 31.57 Å³ per atom, 4.50 g/cm³", "Neighbours: Cs has 12 Br (6 at 3.78 and 6 at 3.89 Å) [CsBr₁₂ anticuboctahedron]. Mn has 6 Br at 2.67 Å [MnBr₆ octahedron]. Br has 2 Mn at 2.67 Å (73° apart) and 4 Cs (2 at 3.78 and 2 at 3.89 Å). The shortest Mn–Mn distance is 3.19 Å.", "Formation energy: −1.624 eV per atom, from bcc Cs (space group Im-3m), antiferromagnetic δ-Mn (space group Im-3m, lower in r²SCAN+rVV10 than its usual form) and solid Br₂ (space group Cmce).", "Magnetism: antiferromagnetic, with no net moment. Spins are opposed in all of the Mn–Mn pairs at 3.19 Å. The spins form alternating (102) layers, 2.9 Å apart. The moments within atomic spheres, whose radii are about 0.4 of each atom's shortest bond and so grow with it, are Mn ±4.46 μB.", "This is the lowest state found from six collinear starts. On the structure relaxed from parallel spins, rougher runs with fewer k-points give the states these energies in meV per Mn, by the share of Mn–Mn pairs that are opposed: this order (all at 3.22 Å and 2/3 at 7.56 Å), −37; all at 3.22 Å and none at 7.56 Å, −37; half at 3.22 Å and 2/3 at 7.56 Å, −20; half at 3.22 Å and none at 7.56 Å, −19.2; parallel, 0. With each relaxed and with the full k-points, this state lies 38 meV per Mn below parallel spins. The list leaves out further states, from −2.2 up.", "Band gap (r²SCAN+rVV10): 3.23 eV, direct. That is in the zone of the magnetic cell, which is twice as large as the crystal's primitive cell and folds its bands."]}, "run_times": {"this_calculation": ["r²SCAN+rVV10 single point, 8 runs (spin-polarised): from 21 s (10 atoms, 36 k-points) to 59 s (20 atoms, 18 k-points, light settings) on 4 vCPUs, summing to 4.1 min.", "r²SCAN+rVV10 single point, 4 runs (20 atoms, spin-polarised): from 13 s to 28 s (both of those: 24 k-points, light settings) on 16 vCPUs, summing to 74 s.", "r²SCAN+rVV10 relaxation, 2 runs (spin-polarised): 36 s (20 atoms, 18 k-points, 4 steps) and 2.0 min (10 atoms, 36 k-points, 5 steps) on 16 vCPUs.", "r²SCAN+rVV10 single point with band energies, 3 runs (20 atoms, 64 k-points, spin-polarised): from 32 s (bands at 7 k-points) to 35 s (bands at 19 k-points) on 16 vCPUs, summing to 1.7 min.", "Together these used 1.7 vCPU-hours."]}}